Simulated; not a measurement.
{"material": "amorphous SiO₂/largely crystalline HfO₂ with an oxide layer of Ac, at 10.9×10¹⁴ cations/cm²", "family": "thinner and thicker dipole layers between amorphous silica and largely crystalline hafnia", "design": {"dopant": "Ac", "codopant": null, "share": 50, "cations": 12}, "added_cations_1e14_per_cm2": {"Ac": 10.88}, "method": "Learned potentials made this structure. NEP89 quenched the two films, and PET-MAD relaxed them, and then, with every mass set to 25 u, melted the middle of the stack at 5000 K, held it at 3200 K for 4.5 ps, cooled it to 1400 K in 9 ps and then to 100 K, and relaxed it. r²SCAN at 500 eV (PAW, Γ point, dipole correction) then relaxed it for up to 12 steps, towards 0.12 eV/Å. Atoms tagged 0 stayed where the potentials put them, and those tagged 2 moved as one body. The undoped stacks' and crystalline oxides' values were calculated beforehand in the DFT code, with the same PAW files. A threshold shift is the vacuum step of a blank, which is the same stack with a layer of HfO₂, less this stack's. The blank's layer has as many cations as this one. What HSE06 adds to the blank is taken from a blank with eight. No cell was tested for whether bonds still join the silica to the hafnia.", "check_against_measurements": "At this dose the method failed its check. With La, Al and Y, mean shifts from the blank were 0.37 V off, where predicting no shift gives 0.29, though the three came out in the measured order. From the stack with no layer, which wasn't the check's zero, they were 0.20 V off. The measured values were interpolated or scaled from other doses, and the other elements and quantities are unchecked at this one. No measured shift was compared for Ac.", "limits": "There is no silicon channel, gate metal or fixed charge, and the layer was put at the interface by hand. The potentials have no explicit long-range electrostatics. PET-MAD's energies favour large dipoles more than r²SCAN's do, so it probably exaggerates differences between layers. The slab's free faces can set its gap. The melt's height is fixed by an assumed volume for each oxide, which the added thickness mostly repeats.", "note": "This is one small glass. Its step scatters from glass to glass by 0.6 to 1.2 V, depending on the layer, so only the mean of many is a prediction. A state's shares are as the DFT code divides it among the atoms, and another division would give other shares.", "zero_of_the_shifts": "The blank only adds HfO₂ to HfO₂, which should shift nothing, yet its vacuum step lies 0.41 ± 0.05 V from that of the stack with no layer, for an unknown cause. So the zero of these shifts is unsure by about that much, and those from the blank were mostly more negative than the measured ones.", "threshold_shift_of_all_cells_V": {"mean": -0.761, "standard_error": 0.081, "cells": 127, "mean_from_the_stack_with_no_layer": -0.349}, "r2SCAN": {"vacuum_step_hafnia_less_silica_eV": -1.275, "slab_gap_eV": 3.28, "highest_filled_state_shares": {"Si": 0.0, "O": 0.91, "Hf": 0.0, "Ac": 0.09}, "lowest_empty_state_shares": {"Si": 0.0, "O": 0.45, "Hf": 0.51, "Ac": 0.04}, "threshold_shift_V": -0.383, "largest_force_left_eV_per_angstrom": 0.182, "dopants": {"Ac": {"effective_coordination_number": 5.53, "oxygen_bond_angstrom": 2.516, "share_of_its_oxygens_on_Si": 0.26, "share_of_its_oxygens_on_Hf": 0.62}}, "Si_O_Si_bridges": 43, "oxygens_on_one_Si": 10, "O_O_bonds": 0}, "structure_from_the_learned_potentials": {"cell_angstrom": [10.5, 10.5, 31.0], "elements": "Si O Si Si Si O O O O Si O O Si O O O O O Si O O Si O O Si Si O Si O Si O O O O Si O O Si O Si O O O Si Si O Si Si Si O Si O O O Si O O O O O O O O Si O O O O O Si O O Hf O Hf O O O O O O Hf O O O Hf Hf O Hf O O Hf Hf Hf O O Hf O Hf O O Hf Hf Hf O Hf O O O Hf O O Hf Hf Hf O O O O O O Hf O O Hf O O O O O O O O O O Hf O O Hf Hf O O O O O Ac O Ac O O Ac O O O Ac Ac O O O Ac O O Ac O O O Ac Ac O Ac O O Ac Ac", "tags": "000010011100010000011100110110011101101110000110110000111001101111001000221212122212212122222111211121122122221122122121122111222221111112111111111111111111111111111111111111", "positions_angstrom": [[8.664, 9.329, 6.081], [10.185, 8.838, 6.02], [7.684, 6.596, 5.934], [7.259, 2.282, 8.36], [7.583, 8.964, 11.525], [2.057, 10.131, 6.002], [5.978, 1.662, 7.566], [2.351, 5.947, 11.166], [4.588, 6.973, 12.122], [2.715, 2.325, 8.975], [9.453, 3.037, 5.087], [3.985, 9.291, 7.477], [4.941, 5.082, 6.107], [10.08, 1.83, 10.995], [10.035, 4.465, 7.336], [1.264, 8.725, 8.066], [8.048, 9.364, 7.601], [1.68, 3.224, 8.134], [7.469, 8.053, 8.401], [7.678, 0.79, 18.568], [3.665, 7.357, 9.49], [6.944, 1.81, 17.502], [6.226, 5.941, 5.591], [8.746, 0.332, 5.471], [5.163, 4.312, 9.02], [3.885, 6.431, 10.811], [8.416, 2.32, 7.245], [9.163, 0.666, 10.327], [4.084, 3.141, 9.195], [5.539, 1.998, 6.021], [4.389, 0.881, 5.75], [10.344, 5.809, 12.12], [1.796, 9.311, 10.642], [4.877, 1.406, 11.672], [3.386, 0.126, 6.792], [2.138, 1.974, 10.465], [0.434, 4.891, 9.763], [2.026, 5.938, 5.955], [6.155, 9.569, 12.045], [4.829, 10.342, 11.425], [6.69, 3.674, 9.041], [6.88, 1.986, 5.098], [7.811, 8.13, 5.333], [4.512, 8.522, 8.779], [0.859, 4.606, 8.25], [7.924, 1.36, 9.538], [1.062, 1.878, 11.69], [1.22, 8.806, 6.444], [0.736, 6.082, 10.833], [4.944, 5.213, 10.365], [9.922, 4.499, 5.708], [8.8, 5.603, 5.312], [1.813, 5.718, 7.556], [5.887, 7.891, 8.26], [1.997, 9.52, 12.24], [1.292, 2.926, 12.886], [7.956, 7.949, 12.71], [4.932, 5.23, 7.711], [3.539, 5.602, 5.489], [10.08, 10.109, 9.484], [3.621, 9.704, 12.38], [0.9, 5.006, 5.191], [4.739, 9.709, 9.915], [0.685, 8.901, 9.547], [7.697, 8.185, 10.046], [8.558, 10.261, 11.53], [4.967, 3.49, 5.797], [1.839, 7.519, 5.702], [1.614, 8.399, 13.318], [8.409, 1.913, 5.674], [7.998, 6.759, 7.549], [3.024, 1.074, 8.035], [6.272, 5.227, 24.387], [7.384, 3.477, 24.096], [8.648, 7.117, 18.726], [10.105, 10.474, 23.899], [4.903, 7.364, 20.677], [7.714, 1.728, 25.91], [8.752, 5.741, 17.304], [4.905, 1.724, 25.862], [10.104, 3.47, 23.895], [3.608, 10.474, 25.485], [8.097, 3.626, 19.986], [2.136, 10.473, 24.093], [7.385, 10.479, 24.097], [1.621, 7.53, 18.47], [1.02, 1.724, 24.376], [3.566, 4.849, 21.471], [1.022, 8.724, 24.378], [2.464, 8.725, 25.908], [2.463, 1.727, 25.902], [8.86, 3.474, 25.483], [1.022, 5.223, 24.377], [3.846, 0.052, 21.919], [6.608, 1.67, 22.03], [7.402, 8.777, 19.779], [6.273, 8.728, 24.385], [0.53, 8.6, 22.258], [4.49, 1.267, 16.125], [7.937, 8.548, 17.274], [4.856, 10.477, 23.902], [0.225, 6.75, 21.399], [9.212, 10.13, 17.852], [8.859, 10.476, 25.485], [7.716, 5.225, 25.913], [1.99, 0.843, 18.84], [10.158, 1.725, 25.855], [4.906, 5.226, 25.861], [2.134, 6.974, 24.094], [6.27, 1.727, 24.386], [2.477, 9.418, 18.331], [2.046, 7.186, 20.562], [3.608, 6.973, 25.486], [3.606, 3.474, 25.485], [0.267, 10.473, 21.79], [10.103, 6.973, 23.895], [4.906, 8.724, 25.858], [3.678, 2.083, 21.776], [2.463, 5.224, 25.907], [2.788, 1.642, 17.185], [8.818, 6.914, 20.982], [8.862, 6.975, 25.486], [7.716, 8.731, 25.912], [0.749, 1.897, 22.289], [2.204, 3.394, 21.571], [0.862, 5.022, 22.195], [4.855, 6.975, 23.902], [10.158, 5.222, 25.852], [4.855, 3.474, 23.903], [2.135, 3.476, 24.09], [10.158, 8.72, 25.854], [2.029, 0.127, 20.79], [9.019, 0.438, 21.078], [6.03, 7.224, 15.358], [0.066, 6.129, 19.359], [6.835, 6.987, 21.247], [3.287, 8.786, 22.497], [7.384, 6.978, 24.102], [7.033, 10.28, 20.988], [3.536, 6.924, 21.926], [5.064, 10.346, 20.382], [6.469, 5.235, 22.17], [10.232, 8.652, 18.772], [4.746, 9.7, 16.087], [9.525, 10.436, 15.95], [9.822, 3.858, 18.28], [6.61, 1.008, 16.097], [8.779, 2.862, 21.961], [6.589, 8.828, 22.279], [6.222, 4.42, 13.334], [3.002, 4.583, 16.848], [4.742, 3.337, 15.623], [1.174, 6.664, 16.746], [5.472, 2.196, 18.095], [4.186, 3.288, 13.097], [6.887, 4.952, 15.712], [3.49, 6.711, 18.054], [3.0, 5.538, 14.693], [1.208, 0.44, 12.534], [5.134, 8.422, 18.345], [1.814, 2.913, 19.691], [0.191, 7.45, 10.095], [5.582, 3.565, 20.58], [0.142, 1.07, 18.334], [6.834, 6.324, 19.292], [8.647, 5.444, 14.265], [7.793, 5.6, 12.136], [3.931, 7.726, 14.282], [3.324, 1.383, 14.523], [0.451, 5.87, 14.558], [7.906, 3.038, 17.085], [0.825, 3.694, 16.055], [1.004, 1.498, 15.106], [7.322, 9.221, 15.085]]}, "structure_after_r2SCAN": {"cell_angstrom": [10.5, 10.5, 31.0], "elements": "Si O Si Si Si O O O O Si O O Si O O O O O Si O O Si O O Si Si O Si O Si O O O O Si O O Si O Si O O O Si Si O Si Si Si O Si O O O Si O O O O O O O O Si O O O O O Si O O Hf O Hf O O O O O O Hf O O O Hf Hf O Hf O O Hf Hf Hf O O Hf O Hf O O Hf Hf Hf O Hf O O O Hf O O Hf Hf Hf O O O O O O Hf O O Hf O O O O O O O O O O Hf O O Hf Hf O O O O O Ac O Ac O O Ac O O O Ac Ac O O O Ac O O Ac O O O Ac Ac O Ac O O Ac Ac", "tags": "000010011100010000011100110110011101101110000110110000111001101111001000221212122212212122222111211121122122221122122121122111222221111112111111111111111111111111111111111111", "positions_angstrom": [[8.664, 9.329, 6.081], [10.185, 8.838, 6.02], [7.684, 6.596, 5.934], [7.259, 2.282, 8.36], [7.695, 8.831, 11.461], [2.057, 10.131, 6.002], [5.978, 1.662, 7.566], [2.382, 5.841, 11.02], [4.467, 7.033, 12.118], [2.731, 2.336, 8.968], [9.453, 3.037, 5.087], [3.985, 9.291, 7.477], [4.941, 5.082, 6.107], [10.044, 1.861, 10.909], [10.035, 4.465, 7.336], [1.264, 8.725, 8.066], [8.048, 9.364, 7.601], [1.68, 3.224, 8.134], [7.469, 8.053, 8.401], [7.897, 0.422, 18.316], [3.653, 7.362, 9.456], [7.201, 1.496, 17.23], [6.226, 5.941, 5.591], [8.746, 0.332, 5.471], [5.175, 4.327, 9.022], [3.885, 6.448, 10.79], [8.416, 2.32, 7.245], [9.17, 0.636, 10.294], [4.104, 3.149, 9.167], [5.539, 1.998, 6.021], [4.389, 0.881, 5.75], [10.446, 5.838, 12.115], [1.924, 9.349, 10.532], [5.237, 1.384, 11.499], [3.386, 0.126, 6.792], [2.167, 2.046, 10.466], [0.362, 4.93, 9.73], [2.026, 5.938, 5.955], [6.274, 9.43, 11.969], [5.021, 10.326, 11.343], [6.709, 3.69, 9.023], [6.88, 1.986, 5.098], [7.811, 8.13, 5.333], [4.512, 8.522, 8.779], [0.859, 4.606, 8.25], [7.915, 1.334, 9.518], [1.017, 1.905, 11.629], [1.22, 8.806, 6.444], [0.776, 6.098, 10.806], [4.975, 5.254, 10.334], [9.922, 4.499, 5.708], [8.8, 5.603, 5.312], [1.813, 5.718, 7.556], [5.887, 7.891, 8.26], [2.165, 9.583, 12.128], [1.153, 2.923, 12.844], [8.073, 7.728, 12.553], [4.932, 5.23, 7.711], [3.539, 5.602, 5.489], [10.127, 10.134, 9.435], [3.749, 9.838, 12.228], [0.9, 5.006, 5.191], [4.866, 9.713, 9.834], [0.732, 8.929, 9.552], [7.796, 8.107, 9.983], [8.637, 10.166, 11.48], [4.967, 3.49, 5.797], [1.839, 7.519, 5.702], [1.761, 8.53, 13.235], [8.409, 1.913, 5.674], [7.998, 6.759, 7.549], [3.024, 1.074, 8.035], [6.711, 4.759, 23.86], [7.822, 3.009, 23.57], [9.107, 6.656, 18.148], [10.544, 10.006, 23.372], [5.349, 6.867, 20.12], [8.153, 1.26, 25.384], [9.306, 5.296, 16.719], [5.344, 1.256, 25.336], [10.543, 3.002, 23.368], [4.046, 10.006, 24.959], [8.4, 3.224, 19.574], [2.574, 10.005, 23.567], [7.824, 10.011, 23.571], [1.975, 7.198, 17.86], [1.459, 1.256, 23.849], [3.914, 4.39, 21.005], [1.461, 8.256, 23.852], [2.902, 8.257, 25.382], [2.902, 1.259, 25.375], [9.299, 3.006, 24.957], [1.461, 4.755, 23.85], [4.228, -0.428, 21.405], [7.035, 1.184, 21.618], [7.876, 8.349, 19.3], [6.712, 8.26, 23.858], [0.933, 8.116, 21.745], [4.661, 0.82, 15.53], [8.333, 8.07, 16.841], [5.295, 10.009, 23.376], [0.688, 6.287, 20.808], [9.413, 9.71, 17.514], [9.298, 10.008, 24.959], [8.155, 4.757, 25.386], [2.353, 0.357, 18.385], [10.596, 1.257, 25.329], [5.345, 4.758, 25.335], [2.573, 6.506, 23.568], [6.708, 1.259, 23.86], [2.913, 9.008, 17.83], [2.501, 6.758, 20.055], [4.047, 6.505, 24.96], [4.044, 3.006, 24.959], [0.641, 9.975, 21.267], [10.542, 6.505, 23.368], [5.345, 8.256, 25.332], [4.004, 1.592, 21.369], [2.902, 4.756, 25.381], [3.285, 1.222, 16.89], [9.274, 6.385, 20.394], [9.301, 6.506, 24.96], [8.155, 8.262, 25.386], [1.154, 1.401, 21.781], [2.57, 2.926, 21.09], [1.223, 4.545, 21.656], [5.294, 6.506, 23.376], [10.597, 4.754, 25.325], [5.294, 3.006, 23.377], [2.574, 3.008, 23.564], [10.597, 8.251, 25.328], [2.417, -0.374, 20.31], [9.431, -0.012, 20.538], [6.111, 6.836, 15.51], [0.579, 5.71, 18.752], [7.304, 6.566, 20.683], [3.716, 8.304, 22.024], [7.823, 6.51, 23.576], [7.414, 9.873, 20.422], [3.975, 6.467, 21.364], [5.448, 9.95, 19.882], [6.903, 4.863, 21.695], [10.596, 8.272, 18.37], [4.896, 9.313, 15.373], [9.568, 10.105, 15.624], [10.177, 3.34, 17.92], [6.72, 0.542, 15.986], [9.209, 2.414, 21.454], [7.019, 8.368, 21.748], [6.2, 4.437, 13.069], [3.418, 3.901, 16.636], [5.115, 2.818, 15.212], [1.52, 6.91, 16.004], [5.924, 2.255, 17.909], [4.198, 3.22, 12.86], [7.069, 4.521, 15.431], [3.739, 6.227, 17.478], [3.138, 4.884, 14.494], [1.21, 0.434, 12.352], [5.574, 7.804, 17.773], [2.179, 2.441, 19.218], [0.25, 7.485, 10.107], [5.954, 3.064, 20.222], [0.531, 0.56, 17.758], [7.276, 5.922, 18.697], [8.778, 4.687, 13.889], [7.936, 5.276, 11.854], [3.682, 7.34, 14.413], [3.309, 1.154, 14.161], [0.523, 5.185, 14.455], [8.311, 2.517, 16.639], [1.133, 3.216, 15.969], [1.019, 1.037, 14.894], [7.369, 8.841, 14.744]]}, "run_times": ["melt and quench of 2 cells with the learned potential PET-MAD, 64 runs (174 atoms): 2,699 to 5,147 s each on 4 vCPUs (AMD EPYC, Intel Xeon).", "r²SCAN relaxation, 128 runs (174 atoms): 419 to 4,135 s each on 16 vCPUs (AMD EPYC, Intel Xeon).", "a step, with no result as it stopped with an error, 8 runs: 7 to 9 s each on 16 vCPUs (AMD EPYC, Intel Xeon)."]}